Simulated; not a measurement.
{"formula": "C14H10Cl4Fe2N8", "space_group": "P2_1/c", "property": "altermagnetism and spin splitting", "method": {"name": "r²SCAN+rVV10", "program": "dft", "known_error": "Its classing of a given order agreed with a second analysis for all 137 antiferromagnets in our tests, so it is as sure as the calculated order and structure."}, "notes": ["These values belong to the calculated collinear order, which may well not be the real one, and another order would have others.", "The remaining notes are on the crystal's structure and ground state.", "Without a U, the gap in r²SCAN+rVV10 of a compound with moments on an open d shell can be several times too narrow.", "r²SCAN+rVV10 can choose the wrong magnetic order, or give one to a crystal that really has none."], "caution": "The crystal's structure or ground state is in some doubt; see the notes after the results.", "values": {"is_altermagnet": false, "largest_spin_moment_within_a_sphere_μB": 3.43, "best_other_order_less_best_altermagnet_meV_per_magnetic_atom": -5.4}, "structure": {"cell": {"a": 14.343, "b": 9.038, "c": 6.548, "beta": 92.65}, "sites": [["Fe", "4e", 0.231, 0.1603, 0.1915], ["C", "4e", 0.0357, 0.5469, 0.546], ["C", "4e", 0.1592, 0.6456, 0.6713], ["C", "4e", 0.2558, 0.6636, 0.7414], ["C", "4e", 0.2964, 0.6977, 0.2728], ["C", "4e", 0.3909, 0.691, 0.3241], ["C", "4e", 0.3957, 0.5449, 0.8132], ["C", "4e", 0.4418, 0.6782, 0.8429], ["N", "4e", 0.0206, 0.6896, 0.5881], ["N", "4e", 0.0977, 0.7451, 0.165], ["N", "4e", 0.1248, 0.5134, 0.5997], ["N", "4e", 0.3041, 0.5367, 0.7636], ["H", "4e", 0.0393, 0.2507, 0.9444], ["H", "4e", 0.2544, 0.5985, 0.2523], ["H", "4e", 0.424, 0.5843, 0.3487], ["H", "4e", 0.4315, 0.0605, 0.328], ["H", "4e", 0.4838, 0.1801, 0.6207], ["Cl", "4e", 0.1487, 0.1327, 0.5458], ["Cl", "4e", 0.3352, 0.1838, 0.8962]], "relaxed_in": "r²SCAN+rVV10", "starting_structure": "a measured one from the Crystallography Open Database"}, "ground_state": {"method": "r²SCAN+rVV10", "program": "dft", "energy_above_hull_meV_per_atom": 189, "magnetic_order": "antiferromagnetic", "kind_of_order_is_decided_in_this_method": false}, "notes_on_the_results": {"notes": ["In the calculated order, spins are parallel out to 6.55 Å, and opposed in all of the Fe–Fe pairs at 7.55 Å and in all at 8.09 Å. The real crystal's pattern can be another.", "It isn't an altermagnet, since an inversion takes one spin's atoms to the other's, which makes the two spins' bands the same at every k-point. Of the orders that were searched, the best altermagnet lies 5.4 meV per Fe higher. That compares the best order of each sort on the structure and k-points of the search's rougher runs, and so leaves out what each gains by relaxing.", "The remaining notes are on the crystal's structure and ground state.", "Its volume ends 5% smaller than in the measured structure from which it began. The calculation leaves out thermal and zero-point expansion.", "The magnetic order is undecided, since the lowest states are too close to rank with confidence."]}}